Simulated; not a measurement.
{"formula": "Sc6Sn2ON", "space_group": "Fm-3m", "property": "optical response and colour of a metal", "method": {"name": "r²SCAN", "program": "dft", "known_error": "In our tests on 21 metals, its reflectance near 633 nm missed the measured one by 4 percentage points in the median, but by 19 to 28 in copper, TiN and AuAl₂, and in an earlier test by 38 in VN."}, "notes": ["The spectrum is that of independent particles, without local fields or spin–orbit coupling. The free electrons' damping isn't calculated, but taken as 0.1 eV. The transitions between bands are smeared by 0.1 eV, and their lifetimes, which would smooth peaks and dips, are left out.", "A reflectance is a flat surface's at normal incidence, and the colour is that of its mirror reflection in daylight. They and ε are means over polarisations. The film is free-standing and has that mean ε, and the sunlight is AM1.5G. The sphere is far smaller than the wavelength, and a value for a range is a mean over photon energy. The dip is the lowest clear local minimum from 390 to 750 nm, and its place is only rough.", "The lowest plasmon is taken as the first energy at which ε₁ rises through zero with an ε₂ under 2, or under 5 if that zero is sharp. The strongest peak of energy loss can lie far higher. Over 8 eV ε₁ often grazes zero, so the plasmon can be many eV wide, and another zero could have counted. Its energy hasn't been tested against measurement."], "structure": {"cell": {"a": 8.877}, "sites": [["Sc", "24e", 0.2524, 0, 0], ["Sn", "8c", 0.25, 0.25, 0.25], ["O", "4a", 0, 0, 0], ["N", "4b", 0.5, 0.5, 0.5]], "relaxed_in": "r²SCAN", "starting_structure": "a calculated one from the Alexandria database"}, "values": {"unscreened_plasma_energy_of_free_electrons_eV": 3.59, "lowest_plasmon_eV": 14.51, "interband_onset_eV": null, "reflectance_percent": {"450 nm": 33, "550 nm": 32, "633 nm": 37, "650 nm": 46}, "permittivity_at_633_nm": {"ε1": -1.0, "ε2": 5.7}, "dip_in_reflectance": {"wavelength_nm": 600, "reflectance_percent": 28}, "interband_ε2": {"0.5 eV": 14, "0.75 eV": 24, "1 eV": 28, "1.25 eV": 30, "1.5 eV": 20, "2 eV": 5.4, "3 eV": 12, "5 eV": 7.6}, "plasmonic_quality_−ε1/ε2_at_633_nm": 0.18, "colour_CIELAB": {"L*": 63, "a*": 1, "b*": -2, "C*": 3}, "sunlight_absorbed_by_an_opaque_piece_percent": 50, "daylight_through_a_10_nm_film_percent": 49, "absorption_of_a_small_sphere_in_water_um2_per_um3": {"400 to 700 nm": 18, "700 to 1350 nm": 6.8}, "mean_interband_ε2_from_800_to_2500_nm": 24}, "ground_state": {"method": "r²SCAN", "program": "dft", "energy_above_hull_meV_per_atom": 51, "magnetic_order": "none"}, "notes_on_the_results": {"notes": ["The mean ε₁ first rises through zero at 0.67 eV, but with an ε₂ of 23 that is too damped to count as a plasmon. The lowest zero that is sharp, or has little loss, is the plasmon at 14.51 eV.", "Up to 8 eV, the mean ε₂ of the transitions between bands has local peaks of 30 at 1.2 eV, 15 at 3.2 eV and 12 at 4.6 eV. It is already over 1 at 0.3 eV, the lowest energy that is looked at, so no onset is given. A clear window, in which it stays under 1 just above the plasmon, is looked for only where the plasmon lies under 5 eV.", "Between 0.5 and 5 eV, a small sphere of it in water absorbs with its most prominent peak at 1.92 eV, where its cross-section for each volume is 33 μm² per μm³ and ε is −2.3 + 6.0i. By 5 eV that cross-section has risen further, to 68. The sphere's plasmon needs ε₁ near −3.5 and a small ε₂."]}, "run_times": {"this_property": ["r²SCAN single point with independent-particle optics (10 atoms, 7×7×7 k-mesh, 140 bands, k·p interpolation between the k-points): 36 s on 4 vCPUs (AMD EPYC)."]}}